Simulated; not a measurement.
{"material": "amorphous Ta₁O₂.₁₄N₀.₂₄ on InAs", "family": "amorphous insulators on silicon, germanium and other cubic channels", "design": {"channel": "InAs", "host": "Ta", "guest": null, "share": 0.5, "nitrogen": 0.1}, "what": "one periodic stack of amorphous Ta₁O₂.₁₄N₀.₂₄ and InAs(001), with two interfaces", "formula": "In48Ta44As40N12O104", "method": "A stack is periodic, with two abrupt interfaces on InAs(001), and has no native oxide, interlayer, hydrogen or fixed charge. Both of the channel's faces end in In. The insulator has just enough extra anions to take the electrons of the faces' cut bonds. The insulator was melted and quenched between the faces by the learned potential PET-MAD, with every mass set to 25 u, under restraints that keep the channel whole, its back bonds free of anions, the anions apart and the film unpolarised. Then r²SCAN relaxed it for up to about eight steps at one k-point, with the channel's inner planes held, and lined up the two sides by the potentials at their atoms. The insulator's edges are medians over 6 cells of the glass alone, which PET-MAD quenched and r²SCAN relaxed. They are from PBE0 with 1/ε∞ of exact exchange, in one snapshot of PET-MAD's zero-point and 300 K vibrations. The channel's edges are HSE06's at r²SCAN's lattice, with the valence edge raised as spin–orbit coupling raises r²SCAN's. The code is our DFT code, but for the channel's lattice and spin–orbit shift and the glass's ε∞, which are VASP's.", "check_against_measurements": {"summary": "This method failed its check, against internal photoemission from one group on 12 channels and photoemission from seven groups on silicon. Between channels, a change in the insulator's conduction edge over the channel's valence edge was 0.68 eV off (root mean square), where 0.5 was allowed and predicting no change gives 0.70. A change of insulator was 0.69 eV off for electrons, against 0.64, and 0.87 for holes, against 0.92. Without silica, both were about twice as far off as predicting no change. Against internal photoemission, the conduction edges of insulators other than silica lay 0.5 eV too low on silicon, on average, and 0.5 eV too high on germanium. Barriers for holes were 0.7 eV too high on average, and Al₂O₃'s and HfO₂'s on silicon 0.9 to 2.3 eV too high. Nine of the alloy channels weren't compared, SiGe among them. The channel's gap, which the barrier for electrons subtracts, is unchecked, as are the density, the permittivity and the bonds.", "properties": {}}, "caveats": ["The potential feels no long-range field, and it sets where the ions near the interface end up, and so the interface's dipole. Melting eight pairs again in r²SCAN moved their mean barriers by up to 0.7 eV, and the standard errors leave that out.", "A stack has a gap if r²SCAN gives it over 0.3 eV at its one k-point. The others are averaged in, and the mean is unsound if they are the majority.", "By our own rule, a cell is partly crystallised if its cations' strongest Bragg peak is over half a perfect crystal's. Glassy ones have 0.15 to 0.4 of it, and some lie between.", "The hybrid's gaps of these glasses can miss those of real films by about 2 eV either way. Silica's is 9.9 eV against a measured 8.9 (Afanas'ev and Stesmans, 2000)."], "this_stack": {"electron_barrier_ev": 2.388, "hole_barrier_ev": 2.16, "r2scan_gap_at_one_k_point_ev": 1.366}, "mean_of_all_stacks": {"electron_barrier_ev": 2.483, "hole_barrier_ev": 2.064, "percent_with_a_gap": 100.0}, "partly_crystallised": false, "strongest_bragg_peak_of_the_cations": 0.202, "mean_atom_of_the_channel_faces": {"bonds_to_insulator_anions": 2.438, "bonds_to_insulator_cations": 0.188, "bonds_along_the_face": 0.0, "share_with_under_four_bonds": 0.062}, "largest_force_left_ev_angstrom": 0.219, "quench_ps": 13.8, "structure_from_learned_potential": {"lattice_angstrom": [[12.219, 0.0, 0.0], [0.0, 12.219, 0.0], [0.0, 0.0, 33.552]], "sites_fractional": [["In", 0.9889, 0.9871, 0.4424], ["In", 0.2568, 0.2659, 0.4461], ["In", 0.0434, 0.5479, 0.4553], ["In", 0.2604, 0.7551, 0.4613], ["In", 0.4978, 0.9996, 0.4657], ["In", 0.742, 0.2152, 0.4539], ["In", 0.5102, 0.5016, 0.452], ["In", 0.7146, 0.7233, 0.4537], ["As", 0.1195, 0.3886, 0.4078], ["As", 0.38, 0.1196, 0.4118], ["As", 0.1327, 0.8675, 0.4088], ["As", 0.3797, 0.6323, 0.4105], ["As", 0.6325, 0.3653, 0.4097], ["As", 0.8766, 0.1288, 0.4027], ["As", 0.6093, 0.8736, 0.4116], ["As", 0.874, 0.6257, 0.4132], ["In", 0.0048, 0.2582, 0.3618], ["In", 0.2525, 0.0013, 0.3644], ["In", 0.9967, 0.7484, 0.364], ["In", 0.2565, 0.5061, 0.3645], ["In", 0.4994, 0.2491, 0.3644], ["In", 0.7412, 0.993, 0.3643], ["In", 0.4977, 0.7504, 0.363], ["In", 0.7536, 0.4971, 0.3651], ["As", 0.125, 0.125, 0.3186], ["As", 0.375, 0.375, 0.3186], ["As", 0.125, 0.625, 0.3186], ["As", 0.375, 0.875, 0.3186], ["As", 0.625, 0.125, 0.3186], ["As", 0.875, 0.375, 0.3186], ["As", 0.625, 0.625, 0.3186], ["As", 0.875, 0.875, 0.3186], ["In", 0.0, 0.0, 0.2731], ["In", 0.25, 0.25, 0.2731], ["In", 0.0, 0.5, 0.2731], ["In", 0.25, 0.75, 0.2731], ["In", 0.5, 0.0, 0.2731], ["In", 0.75, 0.25, 0.2731], ["In", 0.5, 0.5, 0.2731], ["In", 0.75, 0.75, 0.2731], ["As", 0.125, 0.375, 0.2276], ["As", 0.375, 0.125, 0.2276], ["As", 0.125, 0.875, 0.2276], ["As", 0.375, 0.625, 0.2276], ["As", 0.625, 0.375, 0.2276], ["As", 0.875, 0.125, 0.2276], ["As", 0.625, 0.875, 0.2276], ["As", 0.875, 0.625, 0.2276], ["In", 0.0, 0.25, 0.1821], ["In", 0.25, 0.0, 0.1821], ["In", 0.0, 0.75, 0.1821], ["In", 0.25, 0.5, 0.1821], ["In", 0.5, 0.25, 0.1821], ["In", 0.75, 0.0, 0.1821], ["In", 0.5, 0.75, 0.1821], ["In", 0.75, 0.5, 0.1821], ["As", 0.125, 0.125, 0.1366], ["As", 0.375, 0.375, 0.1366], ["As", 0.125, 0.625, 0.1366], ["As", 0.375, 0.875, 0.1366], ["As", 0.625, 0.125, 0.1366], ["As", 0.875, 0.375, 0.1366], ["As", 0.625, 0.625, 0.1366], ["As", 0.875, 0.875, 0.1366], ["In", 0.9944, 0.0076, 0.0902], ["In", 0.2375, 0.2608, 0.0913], ["In", 0.9983, 0.506, 0.0896], ["In", 0.2426, 0.7566, 0.0897], ["In", 0.4892, 0.0111, 0.0897], ["In", 0.7399, 0.2598, 0.0932], ["In", 0.489, 0.5106, 0.0934], ["In", 0.7495, 0.7548, 0.0924], ["As", 0.1234, 0.3882, 0.0411], ["As", 0.3512, 0.1336, 0.0456], ["As", 0.1274, 0.8917, 0.043], ["As", 0.3752, 0.6334, 0.044], ["As", 0.6073, 0.3828, 0.0491], ["As", 0.8579, 0.1346, 0.0485], ["As", 0.6231, 0.8799, 0.0497], ["As", 0.8808, 0.646, 0.0433], ["In", 0.9846, 0.2555, 0.0014], ["In", 0.2575, 0.9973, 0.9888], ["In", 0.9811, 0.8002, 0.9967], ["In", 0.2691, 0.5053, 0.9941], ["In", 0.4785, 0.2601, 0.0037], ["In", 0.7353, 0.0043, 0.9996], ["In", 0.4866, 0.7782, 0.0012], ["In", 0.723, 0.5306, 0.0135], ["Ta", 0.3285, 0.9614, 0.5371], ["O", 0.6363, 0.4011, 0.7736], ["O", 0.3469, 0.4622, 0.8803], ["O", 0.3297, 0.0988, 0.941], ["O", 0.2584, 0.6683, 0.6057], ["Ta", 0.7971, 0.5884, 0.6148], ["O", 0.8521, 0.1027, 0.8274], ["O", 0.9327, 0.5532, 0.9201], ["O", 0.7142, 0.6127, 0.5612], ["O", 0.6038, 0.7521, 0.6607], ["O", 0.8824, 0.482, 0.584], ["O", 0.6103, 0.6272, 0.4876], ["O", 0.6062, 0.7624, 0.8827], ["O", 0.4215, 0.2509, 0.8931], ["O", 0.3928, 0.3848, 0.9669], ["O", 0.9545, 0.8047, 0.679], ["O", 0.8968, 0.9439, 0.9803], ["O", 0.8655, 0.9575, 0.9035], ["O", 0.6415, 0.416, 0.5763], ["O", 0.7883, 0.8895, 0.7753], ["O", 0.0341, 0.8606, 0.5528], ["O", 0.3915, 0.1316, 0.8289], ["O", 0.3194, 0.6635, 0.7437], ["Ta", 0.3224, 0.1297, 0.8853], ["O", 0.7382, 0.8657, 0.7014], ["O", 0.6608, 0.1226, 0.8874], ["Ta", 0.0694, 0.1428, 0.7108], ["O", 0.1907, 0.8903, 0.9449], ["O", 0.6016, 0.0276, 0.7061], ["O", 0.1703, 0.0904, 0.7491], ["N", 0.818, 0.1573, 0.9542], ["Ta", 0.0433, 0.1063, 0.8398], ["O", 0.4293, 0.5809, 0.6602], ["O", 0.9937, 0.4649, 0.5074], ["Ta", 0.1617, 0.2157, 0.5524], ["N", 0.2854, 0.8585, 0.7687], ["Ta", 0.5923, 0.5477, 0.5392], ["Ta", 0.2557, 0.2865, 0.6483], ["O", 0.2832, 0.4334, 0.642], ["N", 0.9213, 0.0003, 0.4966], ["O", 0.0554, 0.1177, 0.9709], ["O", 0.094, 0.4389, 0.8676], ["O", 0.1612, 0.8378, 0.7055], ["Ta", 0.946, 0.3458, 0.7815], ["Ta", 0.8339, 0.4325, 0.924], ["Ta", 0.1848, 0.7507, 0.9243], ["O", 0.0694, 0.6189, 0.5704], ["O", 0.6813, 0.0561, 0.4734], ["Ta", 0.9264, 0.8629, 0.7959], ["Ta", 0.1365, 0.7633, 0.5778], ["O", 0.0384, 0.2419, 0.8158], ["O", 0.6422, 0.6546, 0.9797], ["O", 0.2592, 0.2172, 0.5993], ["O", 0.2079, 0.2411, 0.8981], ["O", 0.6719, 0.5357, 0.6433], ["O", 0.8459, 0.4265, 0.7463], ["O", 0.1111, 0.8325, 0.626], ["O", 0.4382, 0.6209, 0.8071], ["O", 0.1891, 0.0758, 0.8547], ["O", 0.8308, 0.3381, 0.8175], ["Ta", 0.019, 0.9421, 0.6544], ["Ta", 0.9442, 0.6695, 0.7021], ["O", 0.5042, 0.5487, 0.9213], ["O", 0.1492, 0.0292, 0.6767], ["Ta", 0.0189, 0.4768, 0.5602], ["O", 0.7983, 0.7383, 0.9123], ["O", 0.9444, 0.5925, 0.8434], ["O", 0.106, 0.6696, 0.8789], ["O", 0.4831, 0.7555, 0.9383], ["O", 0.9938, 0.1235, 0.8915], ["Ta", 0.2433, 0.9598, 0.7252], ["Ta", 0.1788, 0.725, 0.7464], ["O", 0.7721, 0.8275, 0.4962], ["Ta", 0.706, 0.0869, 0.8315], ["O", 0.249, 0.8169, 0.5466], ["N", 0.2255, 0.2896, 0.5093], ["O", 0.0204, 0.1629, 0.5425], ["O", 0.3646, 0.2297, 0.6789], ["O", 0.7467, 0.2539, 0.5131], ["O", 0.9598, 0.0438, 0.6997], ["O", 0.7335, 0.5405, 0.814], ["O", 0.493, 0.096, 0.6336], ["O", 0.1231, 0.2555, 0.6745], ["N", 0.8964, 0.5858, 0.6586], ["N", 0.6202, 0.228, 0.8209], ["O", 0.031, 0.0269, 0.608], ["O", 0.9725, 0.3345, 0.9355], ["Ta", 0.7338, 0.8814, 0.9004], ["Ta", 0.7362, 0.5297, 0.7595], ["Ta", 0.1142, 0.3543, 0.9116], ["O", 0.4005, 0.9422, 0.5866], ["O", 0.5956, 0.347, 0.9341], ["Ta", 0.6532, 0.924, 0.7429], ["O", 0.7906, 0.7438, 0.6148], ["N", 0.6481, 0.9354, 0.9439], ["O", 0.4332, 0.5307, 0.5108], ["O", 0.3059, 0.7643, 0.8879], ["O", 0.1805, 0.4391, 0.9475], ["N", 0.4252, 0.9378, 0.9874], ["Ta", 0.6829, 0.2128, 0.93], ["O", 0.8311, 0.0036, 0.5646], ["O", 0.796, 0.409, 0.9757], ["O", 0.537, 0.8214, 0.751], ["N", 0.3727, 0.9852, 0.6982], ["N", 0.4533, 0.0494, 0.5241], ["Ta", 0.6248, 0.2986, 0.5426], ["O", 0.0928, 0.3517, 0.5777], ["Ta", 0.7596, 0.9686, 0.5124], ["O", 0.4076, 0.3558, 0.7957], ["O", 0.5444, 0.4312, 0.8544], ["Ta", 0.6746, 0.3804, 0.8271], ["O", 0.4466, 0.826, 0.8282], ["O", 0.6336, 0.9452, 0.618], ["O", 0.7208, 0.5369, 0.911], ["O", 0.037, 0.4663, 0.7879], ["O", 0.6318, 0.9456, 0.5439], ["Ta", 0.0948, 0.5617, 0.8294], ["O", 0.4736, 0.1733, 0.7437], ["O", 0.6108, 0.4211, 0.5029], ["O", 0.243, 0.5045, 0.815], ["Ta", 0.501, 0.0122, 0.9475], ["Ta", 0.4678, 0.0988, 0.688], ["O", 0.6069, 0.1661, 0.5718], ["O", 0.4852, 0.5839, 0.5819], ["Ta", 0.3883, 0.4855, 0.8268], ["Ta", 0.4119, 0.7641, 0.7784], ["Ta", 0.5369, 0.0268, 0.5796], ["O", 0.3752, 0.3841, 0.4615], ["O", 0.763, 0.3274, 0.8905], ["N", 0.5728, 0.1496, 0.9672], ["O", 0.6882, 0.9396, 0.8511], ["O", 0.9825, 0.2462, 0.7396], ["O", 0.1416, 0.6851, 0.7997], ["O", 0.1506, 0.6471, 0.4834], ["Ta", 0.9341, 0.0625, 0.9416], ["O", 0.2942, 0.4654, 0.5656], ["N", 0.4342, 0.9787, 0.8932], ["Ta", 0.5722, 0.6143, 0.6741], ["O", 0.8617, 0.9517, 0.6406], ["O", 0.3498, 0.8885, 0.4839], ["O", 0.4615, 0.3018, 0.5385], ["Ta", 0.4762, 0.2174, 0.7958], ["O", 0.0021, 0.7855, 0.7587], ["Ta", 0.941, 0.6859, 0.8898], ["Ta", 0.4577, 0.3945, 0.915], ["Ta", 0.356, 0.395, 0.5193], ["O", 0.0898, 0.6243, 0.7162], ["O", 0.0191, 0.9833, 0.8048], ["Ta", 0.4474, 0.8262, 0.8853], ["Ta", 0.3508, 0.5542, 0.6086], ["Ta", 0.9774, 0.0098, 0.5513], ["O", 0.828, 0.6477, 0.7407], ["O", 0.0181, 0.7581, 0.9359], ["O", 0.6121, 0.5835, 0.7273], ["O", 0.917, 0.7994, 0.8464], ["O", 0.2295, 0.6577, 0.9627], ["O", 0.2092, 0.0618, 0.5414], ["Ta", 0.6163, 0.6477, 0.9245], ["O", 0.6382, 0.0359, 0.7834], ["Ta", 0.7377, 0.8661, 0.644]]}, "structure_after_r2scan": {"lattice_angstrom": [[12.219, 0.0, 0.0], [0.0, 12.219, 0.0], [0.0, 0.0, 33.552]], "sites_fractional": [["In", 0.9916, 0.9845, 0.4399], ["In", 0.2531, 0.258, 0.4432], ["In", 0.0391, 0.5418, 0.4565], ["In", 0.2593, 0.7469, 0.4664], ["In", 0.4992, 0.9958, 0.4661], ["In", 0.7481, 0.2088, 0.4559], ["In", 0.5111, 0.4981, 0.4501], ["In", 0.714, 0.7181, 0.4525], ["As", 0.1167, 0.3863, 0.4078], ["As", 0.3815, 0.1136, 0.4113], ["As", 0.1369, 0.8605, 0.4103], ["As", 0.3762, 0.6302, 0.412], ["As", 0.635, 0.359, 0.4112], ["As", 0.8762, 0.1262, 0.402], ["As", 0.609, 0.8702, 0.4115], ["As", 0.8745, 0.6218, 0.4129], ["In", 0.0036, 0.2569, 0.3615], ["In", 0.2507, 0.9975, 0.3646], ["In", 0.9967, 0.7476, 0.3646], ["In", 0.2553, 0.5044, 0.365], ["In", 0.499, 0.2482, 0.3649], ["In", 0.7393, 0.9901, 0.3644], ["In", 0.4944, 0.7476, 0.3636], ["In", 0.7512, 0.4941, 0.3654], ["As", 0.125, 0.125, 0.3186], ["As", 0.375, 0.375, 0.3186], ["As", 0.125, 0.625, 0.3186], ["As", 0.375, 0.875, 0.3186], ["As", 0.625, 0.125, 0.3186], ["As", 0.875, 0.375, 0.3186], ["As", 0.625, 0.625, 0.3186], ["As", 0.875, 0.875, 0.3186], ["In", 0.0, 0.0, 0.2731], ["In", 0.25, 0.25, 0.2731], ["In", 0.0, 0.5, 0.2731], ["In", 0.25, 0.75, 0.2731], ["In", 0.5, 0.0, 0.2731], ["In", 0.75, 0.25, 0.2731], ["In", 0.5, 0.5, 0.2731], ["In", 0.75, 0.75, 0.2731], ["As", 0.125, 0.375, 0.2276], ["As", 0.375, 0.125, 0.2276], ["As", 0.125, 0.875, 0.2276], ["As", 0.375, 0.625, 0.2276], ["As", 0.625, 0.375, 0.2276], ["As", 0.875, 0.125, 0.2276], ["As", 0.625, 0.875, 0.2276], ["As", 0.875, 0.625, 0.2276], ["In", 0.0, 0.25, 0.1821], ["In", 0.25, 0.0, 0.1821], ["In", 0.0, 0.75, 0.1821], ["In", 0.25, 0.5, 0.1821], ["In", 0.5, 0.25, 0.1821], ["In", 0.75, 0.0, 0.1821], ["In", 0.5, 0.75, 0.1821], ["In", 0.75, 0.5, 0.1821], ["As", 0.125, 0.125, 0.1366], ["As", 0.375, 0.375, 0.1366], ["As", 0.125, 0.625, 0.1366], ["As", 0.375, 0.875, 0.1366], ["As", 0.625, 0.125, 0.1366], ["As", 0.875, 0.375, 0.1366], ["As", 0.625, 0.625, 0.1366], ["As", 0.875, 0.875, 0.1366], ["In", 0.0028, 0.9984, 0.0899], ["In", 0.2467, 0.253, 0.0903], ["In", 0.0051, 0.4968, 0.09], ["In", 0.2487, 0.7502, 0.0897], ["In", 0.4959, 0.0031, 0.0896], ["In", 0.7497, 0.2505, 0.0926], ["In", 0.4991, 0.4994, 0.0926], ["In", 0.7546, 0.7493, 0.0922], ["As", 0.1266, 0.3763, 0.0412], ["As", 0.3581, 0.1194, 0.0444], ["As", 0.1347, 0.88, 0.0422], ["As", 0.3828, 0.625, 0.0451], ["As", 0.6148, 0.3675, 0.0478], ["As", 0.866, 0.1213, 0.0484], ["As", 0.6306, 0.874, 0.049], ["As", 0.8855, 0.6331, 0.0447], ["In", 0.9952, 0.2359, 0.001], ["In", 0.2631, 0.9854, 0.9867], ["In", 0.9904, 0.7751, 0.9979], ["In", 0.26, 0.509, 0.9984], ["In", 0.497, 0.2331, 0.0025], ["In", 0.7418, 0.9956, 0.9978], ["In", 0.502, 0.7598, 0.0017], ["In", 0.7378, 0.5088, 0.0131], ["Ta", 0.3282, 0.9455, 0.5372], ["O", 0.6473, 0.3761, 0.7666], ["O", 0.3648, 0.4301, 0.8786], ["O", 0.3558, 0.0833, 0.9406], ["O", 0.2601, 0.6483, 0.5992], ["Ta", 0.8062, 0.572, 0.6139], ["O", 0.8566, 0.0788, 0.8227], ["O", 0.952, 0.5318, 0.9191], ["O", 0.7295, 0.5922, 0.5597], ["O", 0.6016, 0.7357, 0.661], ["O", 0.8818, 0.4531, 0.5855], ["O", 0.6127, 0.6201, 0.4871], ["O", 0.6159, 0.7336, 0.8832], ["O", 0.4461, 0.2242, 0.8887], ["O", 0.4226, 0.3511, 0.9638], ["O", 0.9731, 0.7992, 0.6827], ["O", 0.9067, 0.9188, 0.9836], ["O", 0.8737, 0.9239, 0.9066], ["O", 0.6292, 0.4012, 0.5778], ["O", 0.7832, 0.908, 0.7761], ["O", 0.0373, 0.8475, 0.548], ["O", 0.4115, 0.0938, 0.8273], ["O", 0.3497, 0.6265, 0.7415], ["Ta", 0.3463, 0.1071, 0.8838], ["O", 0.7396, 0.8493, 0.702], ["O", 0.6806, 0.0988, 0.8845], ["Ta", 0.0715, 0.1212, 0.7113], ["O", 0.1896, 0.8846, 0.941], ["O", 0.6016, 0.0128, 0.7037], ["O", 0.1631, 0.0534, 0.7513], ["N", 0.837, 0.1236, 0.9554], ["Ta", 0.0653, 0.08, 0.841], ["O", 0.4359, 0.5556, 0.6567], ["O", 0.9882, 0.4507, 0.5064], ["Ta", 0.1647, 0.2016, 0.5509], ["N", 0.3006, 0.8201, 0.768], ["Ta", 0.6026, 0.5355, 0.5378], ["Ta", 0.2577, 0.2739, 0.6469], ["O", 0.2794, 0.4211, 0.6395], ["N", 0.9207, 0.9933, 0.494], ["O", 0.0705, 0.0909, 0.9732], ["O", 0.1184, 0.4295, 0.87], ["O", 0.1877, 0.7971, 0.7043], ["Ta", 0.9553, 0.3227, 0.7855], ["Ta", 0.8634, 0.4074, 0.9322], ["Ta", 0.1846, 0.7417, 0.9239], ["O", 0.059, 0.6046, 0.5691], ["O", 0.6811, 0.0506, 0.4739], ["Ta", 0.9147, 0.8528, 0.7996], ["Ta", 0.1338, 0.7454, 0.5732], ["O", 0.0444, 0.221, 0.821], ["O", 0.6482, 0.638, 0.9833], ["O", 0.2587, 0.2002, 0.5986], ["O", 0.2299, 0.2203, 0.8979], ["O", 0.6879, 0.5198, 0.6453], ["O", 0.8608, 0.4018, 0.7476], ["O", 0.1071, 0.8141, 0.6211], ["O", 0.4567, 0.5888, 0.8067], ["O", 0.2117, 0.0557, 0.8535], ["O", 0.8391, 0.3281, 0.8224], ["Ta", 0.0165, 0.9293, 0.6507], ["Ta", 0.9575, 0.6577, 0.7006], ["O", 0.5288, 0.5208, 0.9196], ["O", 0.1452, 0.9914, 0.6806], ["Ta", 0.0147, 0.4595, 0.5592], ["O", 0.7987, 0.7023, 0.9137], ["O", 0.957, 0.5714, 0.8424], ["O", 0.1113, 0.6628, 0.8761], ["O", 0.4964, 0.7254, 0.9394], ["O", 0.0118, 0.0797, 0.8918], ["Ta", 0.2446, 0.9296, 0.7271], ["Ta", 0.2107, 0.6853, 0.743], ["O", 0.7746, 0.8185, 0.4955], ["Ta", 0.7122, 0.0588, 0.8284], ["O", 0.2488, 0.798, 0.5406], ["N", 0.2337, 0.27, 0.5076], ["O", 0.0233, 0.1524, 0.5399], ["O", 0.3728, 0.2201, 0.6747], ["O", 0.7586, 0.2383, 0.5157], ["O", 0.9552, 0.0467, 0.6901], ["O", 0.7395, 0.5255, 0.8069], ["O", 0.489, 0.0768, 0.6322], ["O", 0.1334, 0.2305, 0.6771], ["N", 0.9176, 0.5848, 0.6535], ["N", 0.6371, 0.2078, 0.8196], ["O", 0.0359, 0.0137, 0.6048], ["O", 0.0124, 0.3161, 0.9396], ["Ta", 0.742, 0.8521, 0.8987], ["Ta", 0.7455, 0.507, 0.7535], ["Ta", 0.1488, 0.3416, 0.9129], ["O", 0.4009, 0.9231, 0.5856], ["O", 0.6191, 0.3145, 0.9299], ["Ta", 0.6524, 0.9138, 0.7418], ["O", 0.7827, 0.7271, 0.6139], ["N", 0.6548, 0.908, 0.9414], ["O", 0.4456, 0.5067, 0.5093], ["O", 0.315, 0.7403, 0.8912], ["O", 0.2213, 0.4268, 0.9474], ["N", 0.4305, 0.9147, 0.9857], ["Ta", 0.707, 0.1832, 0.9282], ["O", 0.8367, 0.9912, 0.5628], ["O", 0.8432, 0.3826, 0.9859], ["O", 0.549, 0.8009, 0.7518], ["N", 0.3697, 0.9758, 0.7016], ["N", 0.4518, 0.0382, 0.5252], ["Ta", 0.6325, 0.2848, 0.5429], ["O", 0.0993, 0.3395, 0.5752], ["Ta", 0.7608, 0.9592, 0.5116], ["O", 0.4259, 0.3162, 0.7983], ["O", 0.5637, 0.4132, 0.8513], ["Ta", 0.6819, 0.3611, 0.8198], ["O", 0.4576, 0.7933, 0.8298], ["O", 0.6326, 0.9298, 0.6173], ["O", 0.7409, 0.5026, 0.9275], ["O", 0.0508, 0.4392, 0.7906], ["O", 0.6329, 0.934, 0.5429], ["Ta", 0.1085, 0.5439, 0.8293], ["O", 0.4829, 0.1659, 0.7383], ["O", 0.6346, 0.4125, 0.5039], ["O", 0.2572, 0.4833, 0.8136], ["Ta", 0.5101, 0.9898, 0.9476], ["Ta", 0.4665, 0.0857, 0.6867], ["O", 0.6087, 0.1531, 0.5726], ["O", 0.4903, 0.5776, 0.579], ["Ta", 0.4016, 0.4523, 0.8249], ["Ta", 0.4311, 0.7328, 0.78], ["Ta", 0.5367, 0.0138, 0.5785], ["O", 0.3705, 0.3788, 0.4575], ["O", 0.808, 0.2924, 0.9018], ["N", 0.5975, 0.1216, 0.9685], ["O", 0.6948, 0.914, 0.85], ["O", 0.9913, 0.2174, 0.7449], ["O", 0.1495, 0.6601, 0.7945], ["O", 0.1457, 0.6388, 0.4861], ["Ta", 0.9525, 0.0277, 0.9437], ["O", 0.3185, 0.4341, 0.5645], ["N", 0.4452, 0.9516, 0.8931], ["Ta", 0.576, 0.5945, 0.6724], ["O", 0.8603, 0.9255, 0.6382], ["O", 0.3569, 0.8813, 0.4829], ["O", 0.4801, 0.2724, 0.5252], ["Ta", 0.4967, 0.176, 0.7932], ["O", 0.972, 0.7661, 0.763], ["Ta", 0.9463, 0.6633, 0.8889], ["Ta", 0.4814, 0.3695, 0.9136], ["Ta", 0.3687, 0.3701, 0.5151], ["O", 0.0963, 0.6014, 0.7165], ["O", 0.0309, 0.9496, 0.8118], ["Ta", 0.4579, 0.7979, 0.8873], ["Ta", 0.3572, 0.5379, 0.6051], ["Ta", 0.9816, 0.9982, 0.5477], ["O", 0.8305, 0.6232, 0.732], ["O", 0.0183, 0.7435, 0.9341], ["O", 0.6128, 0.5619, 0.7252], ["O", 0.8921, 0.7741, 0.8472], ["O", 0.2134, 0.6562, 0.9668], ["O", 0.2067, 0.0444, 0.5408], ["Ta", 0.636, 0.6257, 0.9275], ["O", 0.6089, 0.0262, 0.7835], ["Ta", 0.7314, 0.8466, 0.6439]]}, "definitions": "The barrier for holes is the channel's valence edge less the insulator's, and that for electrons is the insulator's conduction edge less the channel's. By our own rule, the glass's valence edge passes over one filled level for every 20 anions, which in oxides usually puts it 0.2 to 0.7 eV under the highest, and with nitrogen can put it further. Its conduction edge passes over up to as many empty levels that are spread over fewer than ten atoms.", "run_times": ["r²SCAN and HSE06 on the channel's crystal in our DFT code (8 atoms): 52 s on 16 vCPUs (AMD EPYC).", "melt, quench and vibrations of the glass with PET-MAD, 6 runs (98 atoms): 808 to 2,066 s each on 4 vCPUs (AMD EPYC, Intel Xeon).", "r²SCAN relaxation of the glass in our DFT code, 6 runs (98 atoms): 106 to 384 s each on 16 vCPUs (AMD EPYC).", "levels of the glass in our DFT code, once with HSE06 and twice with dielectric-dependent PBE0, 6 runs (98 atoms): 179 to 394 s each on 16 vCPUs (AMD EPYC).", "melt and quench of the insulator on the channel with PET-MAD, 10 runs (248 atoms): 438 to 1,393 s each on 16 vCPUs (AMD EPYC, Intel Xeon).", "r²SCAN relaxation of the stack in our DFT code, 10 runs (248 atoms): 301 to 1,187 s each on 16 vCPUs (AMD EPYC, Intel Xeon)."]}